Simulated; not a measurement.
{"formula": "Lu5Mg24", "space_group": "I-43m", "property": "a calculation that gave no result", "of": {"calculation": "the Boltzmann equation for a metal", "settings": {"spin-orbit": false, "functional": "r2SCAN"}}, "method": {"name": "An attempt at harmonic phonons and their coupling to the electrons by linear response in r²SCAN, without spin–orbit coupling, and then at the Boltzmann equation", "program": "dft"}, "structure": {"cell": {"a": 11.127}, "sites": [["Lu", "2a", 0, 0, 0], ["Lu", "8c", 0.1853, 0.1853, 0.1853], ["Mg", "24g", 0.0903, 0.0903, 0.7193], ["Mg", "24g", 0.1438, 0.1438, 0.4661]], "relaxed_in": "r²SCAN", "starting_structure": "a calculated one from the Materials Project"}, "ground_state": {"method": "r²SCAN", "program": "dft", "energy_above_hull_meV_per_atom": 0, "magnetic_order": "none"}, "notes_on_the_results": {"notes": ["No value is given. The calculation couldn't be completed. No larger mesh was tried, by our limits on a calculation's memory and time."]}, "run_times": {"this_calculation": ["r²SCAN single point (29 atoms, 3×3×3 k-mesh): 32 s on 4 vCPUs (Intel Xeon).", "r²SCAN single point (29 atoms, 5×5×5 k-mesh): 13 s on 16 vCPUs (AMD EPYC).", "r²SCAN relaxation (29 atoms, 4×4×4 k-mesh, 2 steps): 27 s on 16 vCPUs (Intel Xeon).", "r²SCAN DFPT electron–phonon coupling with its ground state, Boltzmann resistivity and Eliashberg equations, stopped by an error (29 atoms, 54 k-points, 2-point q-mesh): 3.4 h on 60 vCPUs (Intel Xeon).", "Together these used 206 vCPU-hours."]}}